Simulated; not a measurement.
{"formula": "Cu3PSe2S2", "space_group": "Pmn2_1", "property": "point defect", "of": {"defect": "Cu vacancy", "site": ["Cu", "2a", 0, 0.1721, 0]}, "method": {"name": "r²SCAN supercell at one k-point, searched from several starting structures in PBEsol, corrected for its size, and set against HSE06's band edges", "program": "VASP 6.6.1, with our DFT code for the band edges and the permittivity, and pydefect 0.10.1 for the correction"}, "notes": ["The remaining notes are on the crystal's structure and ground state.", "r²SCAN puts Cu's and Ag's filled d levels too high, so such a compound's gap is typically 0.6 to 1.1 eV too narrow, and can close."], "structure": {"cell": {"a": 7.371, "b": 6.509, "c": 6.238}, "sites": [["Cu", "2a", 0, 0.1721, 0], ["Cu", "4b", 0.2476, 0.3406, 0.4621], ["P", "2a", 0, 0.8188, 0.492], ["Se", "2a", 0, 0.1435, 0.6127], ["Se", "2a", 0, 0.8241, 0.1311], ["S", "4b", 0.2348, 0.6623, 0.6016]], "relaxed_in": "r²SCAN", "starting_structure": "a calculated one from the Materials Project"}, "values": {"host_band_gap_eV": 1.57, "stable_charges": [0, -1], "transition_levels": [{"charges": "0/-1", "above_valence_band_eV": 0.06, "below_conduction_band_eV": 1.51, "kind": "shallow acceptor"}], "formation_energy_with_fermi_level_at_valence_band_top_eV": {"0": 0.19, "-1": 0.25}, "formation_energy_with_fermi_level_in_mid_gap_eV": -0.54, "growth_for_these_energies": {"favours_the_defect": "most", "chemical_potentials_from_elements_at_0_K_eV": {"Cu": -0.43}, "in_equilibrium_with": ["the phases into which the crystal would decompose, in its place", "solid Cu₃PS₄ from the Materials Project", "solid Cu₃PSe₃S from our own calculations", "solid Cu₂PSe₄ from OQMD"]}, "opposite_growth": {"chemical_potentials_from_elements_at_0_K_eV": {"Cu": -0.14}, "in_equilibrium_with": ["the phases into which the crystal would decompose, in its place", "solid Cu₃PS₄ from the Materials Project", "solid Cu₃PSe₃S from our own calculations", "solid CuP₂ from the Materials Project", "solid Cu₃Se₂ from the Materials Project"], "adds_to_formation_energy_eV": 0.29}}, "ground_state": {"method": "r²SCAN", "program": "our DFT code", "energy_above_hull_meV_per_atom": 19, "magnetic_order": "none"}, "notes_on_the_results": {"notes": ["Charges from +1 to −1 were calculated, in a supercell of 64 atoms whose images lie 11.6 Å apart. There, at one mean-value k-point, away from Γ, VASP relaxed seven defect structures with PBEsol, and then, with r²SCAN, the best at each charge that the defect held. A relaxation stops, often at its first step in the second functional, once it is predicted to gain under 4 meV more in the first or 8 meV in the second, and that gain is counted. One that runs out of steps may have up to 50 meV left. The size correction (after Kumagai and Oba) uses a static permittivity of 11.4 to 11.8 by axis. Of two sites it is on the one that is lowest at a charge of −1, by 0.13 eV in PBEsol. Its other charges were started only there, and on another site its levels may differ.", "Aligned by the mean electrostatic potential, HSE06's valence-band top lies 0.56 eV below r²SCAN's, and its conduction-band bottom 0.20 eV above r²SCAN's, whose gap is 0.81 eV with the supercell's settings. Unless it is said below, a deep level stays put while those edges move, so its depth changes by that edge's shift.", "The level (0/−1) is shallow: no deeper state of its hole was found by a search that began in PBEsol, and a hydrogen-like model with a calculated band mass of 0.61 free-electron masses binds it by roughly 0.061 eV.", "At a charge of −1, its 2 nearest S (at first 2.32 Å away) move about 0.05 Å outwards, and its 2 nearest Se (at first 2.42 Å away) move about 0.15 Å inwards.", "These energies put the crystal 19 meV per atom above its competing phases of other formulas, which is within the functional's error, so it is taken as level with them, which narrows the chemical potentials' range or fixes them.", "With the Fermi level less than 1.32 eV below the conduction-band bottom its energy is below zero, so it would form until it had pushed the Fermi level back."], "on_the_method": {"known_error": "This sort of defect wasn't checked systematically, but donors' levels deeper than 0.1 eV were 0.4 eV from measured ones on average, and anion vacancies' 0.6 eV; formation energies were 0.5 eV off for Schottky and Frenkel pairs, nearly all in halides, and a like calculation of neutral oxygen vacancies was 0.8 eV off."}}, "run_times": {"this_property": ["Our DFT code, r²SCAN single point (16 atoms, 36 k-points): 16 s on 4 vCPUs (Intel Xeon Platinum 8488C).", "Our DFT code, HSE06 single point with band energies (16 atoms, 54 k-points, bands at 3 k-points): 4.8 min on 16 vCPUs (Intel Xeon).", "Our DFT code, r²SCAN single point with band energies (16 atoms, 64 k-points, bands at 4 k-points): 5 s on 16 vCPUs (AMD EPYC).", "Our DFT code, r²SCAN DFPT Γ-point phonons, permittivity and Born charges with their ground state (16 atoms, 96 k-points, 504-point k-mesh for the density and further k-points of its own for the field's response): 4.5 min on 16 vCPUs (AMD EPYC).", "pydefect, finite-size charge corrections, 6 runs: 2 s each on 4 vCPUs (Intel Xeon), summing to 12 s.", "Its runs, timed or not, include those on the perfect crystal, and any on an element, but not those behind its hull of competing phases."]}}